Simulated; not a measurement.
{"formula": "Li2O2", "space_group": "Immm", "property": "dielectric response", "method": {"name": "r²SCAN perturbation theory, at 0 K", "program": "dft", "known_error": "In our tests against measurements, in r²SCAN, electronic permittivities of main-group and closed-shell compounds were typically 4% too high (65 crystals)."}, "notes": ["The indices and the reflectance, at normal incidence, hold well below the gap and above the vibrations, and the polarisability is by Clausius and Mossotti's relation. A single permittivity is a mean over directions, and the single index and the reflectance follow from the mean electronic permittivity. The principal indices are listed lowest first, and the birefringence is their spread.", "Tensors have x along a and y in the plane of a and b, and a Born tensor is that of the atom at its site's listed position, with a row for each direction of the field.", "The listed frequencies are harmonic, at Γ and transverse, with each degenerate set given once, and a negative one is imaginary. Stability away from Γ wasn't calculated.", "The remaining notes are on the crystal's structure and ground state.", "The gap in r²SCAN is typically 20 to 30% too narrow, by our tests."], "caution": "The crystal's structure or ground state is in some doubt; see the notes after the results.", "values": {"static_permittivity": null, "electronic_permittivity": 2.61, "ionic_permittivity": null, "refractive_index": 1.62, "principal_refractive_indices": [1.526, 1.555, 1.758], "birefringence": 0.232, "reflectance_below_the_gap": 0.055, "electronic_polarisability_Å3_per_formula_unit": 2.81, "static_permittivity_tensor": null, "electronic_permittivity_tensor": [[2.42, 0, 0], [0, 3.09, 0], [0, 0, 2.33]], "born_charges_e": [{"site": "Li", "mean": 1.03, "tensor": [[1.06, 0, 0], [0, 0.96, 0], [0, 0, 1.07]]}, {"site": "O", "mean": -1.03, "tensor": [[-1.06, 0, 0], [0, -0.96, 0], [0, 0, -1.07]]}], "infrared_active_frequencies_cm-1": [318, 329, 427], "permittivity_that_each_adds": null, "other_optical_frequencies_cm-1": [-104, 362, 378, 453, 480, 906], "highest_polar_longitudinal_frequency_cm-1": 692}, "measured": ["Measured on Li2O2 (P63/mmc): highest zone-centre phonon 788 cm⁻¹ (powder, Raman)."], "structure": {"cell": {"a": 3.053, "b": 4.148, "c": 5.325}, "sites": [["Li", "4i", 0, 0, 0.2821], ["O", "4g", 0, 0.3184, 0]], "relaxed_in": "r²SCAN", "starting_structure": "a guess, made by putting other elements into another crystal's structure, and relaxing or resizing it with learned potentials"}, "ground_state": {"method": "r²SCAN", "program": "dft", "energy_above_hull_meV_per_atom": 51, "magnetic_order": "none"}, "notes_on_the_results": {"notes": ["The static permittivity is too unsure to count as a result. A vibration at Γ is imaginary, at 104i cm⁻¹, so in r²SCAN the crystal would distort, unless zero-point motion or heat holds it. The ions' response holds only at a minimum. Moving the atoms along the vibration at 104i cm⁻¹ would lower the space group to C2/m. As calculated, the static permittivity would be 8.65 along a, 8.59 along b and 6.10 along c, with a mean of 7.78.", "The lowest optical vibration's kinetic energy is 100% O, and the highest one's 98% O.", "The structure's symmetry forbids piezoelectricity.", "The remaining notes are on the crystal's structure and ground state.", "The crystal lies 51 meV per atom above another structure of this formula, one from the Materials Project in space group P6_3/mmc."]}, "run_times": {"this_property": ["r²SCAN DFPT Γ-point phonons, permittivity and Born charges with their ground state (4 atoms, 288 k-points, further k-points of its own for the field's response): 21 s on 4 vCPUs (Intel Xeon)."]}}